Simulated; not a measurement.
{"formula": "VCo7", "space_group": "P-6m2", "property": "optical response and colour of a metal", "method": {"name": "r²SCAN", "program": "dft", "known_error": "In our tests on 21 metals, its reflectance near 633 nm missed the measured one by 4 percentage points in the median, but by 19 to 28 in copper, TiN and AuAl₂, and in an earlier test by 38 in VN."}, "notes": ["The spectrum is that of independent particles, without local fields or spin–orbit coupling. The free electrons' damping isn't calculated, but taken as 0.1 eV. The transitions between bands are smeared by 0.1 eV, and their lifetimes, which would smooth peaks and dips, are left out.", "A reflectance is a flat surface's at normal incidence, and the colour is that of its mirror reflection in daylight. They and ε are means over polarisations. The film is free-standing and has that mean ε, and the sunlight is AM1.5G. The sphere is far smaller than the wavelength, and a value for a range is a mean over photon energy.", "These are the figures of the magnetic order that is given, and can change much with that order. The plasma energy and colour can be far off if the moments are false.", "The lowest plasmon is taken as the first energy at which ε₁ rises through zero with an ε₂ under 2, or under 5 if that zero is sharp. The strongest peak of energy loss can lie far higher. Over 8 eV ε₁ often grazes zero, so the plasmon can be many eV wide, and another zero could have counted. Its energy hasn't been tested against measurement.", "The remaining notes are on the crystal's structure and ground state.", "r²SCAN puts the magnetic metals Cr, Fe and Co too low in energy beside many of their compounds, so one that has been made can seem unstable, most of all where that element is among its competing phases.", "r²SCAN can give a metal moments that are too large, or that the real one lacks, and can choose the wrong order."], "values": {"unscreened_plasma_energy_of_free_electrons_eV": 4.47, "least_unscreened_plasma_energy_over_polarisations_eV": 3.92, "polarisation_of_plasmon_and_onset": "along c", "lowest_plasmon_eV": 10.98, "interband_onset_eV": null, "reflectance_percent": {"450 nm": 70, "550 nm": 66, "633 nm": 66, "650 nm": 66}, "permittivity_at_633_nm": {"ε1": -3.5, "ε2": 40}, "interband_ε2": {"0.5 eV": 67, "0.75 eV": 52, "1 eV": 43, "1.25 eV": 43, "1.5 eV": 54, "2 eV": 39, "3 eV": 19, "5 eV": 5.5}, "plasmonic_quality_−ε1/ε2_at_633_nm": 0.09, "colour_CIELAB": {"L*": 85, "a*": 0, "b*": -3, "C*": 3}, "sunlight_absorbed_by_an_opaque_piece_percent": 33, "daylight_through_a_10_nm_film_percent": 10, "width_of_hyperbolic_range_eV": 0.0, "absorption_of_a_small_sphere_in_water_um2_per_um3": {"400 to 700 nm": 8.1, "700 to 1350 nm": 2.9}, "mean_interband_ε2_from_800_to_2500_nm": 50}, "structure": {"cell": {"a": 4.993, "c": 4.021}, "sites": [["V", "1a", 0, 0, 0], ["Co", "1d", "1/3", "2/3", 0.5], ["Co", "3j", 0.4995, 0.5005, 0], ["Co", "3k", 0.8299, 0.1701, 0.5]], "relaxed_in": "r²SCAN", "starting_structure": "a calculated one from the Alexandria database"}, "ground_state": {"method": "r²SCAN", "program": "dft", "energy_above_hull_meV_per_atom": 66, "magnetic_order": "ferrimagnetic"}, "notes_on_the_results": {"notes": ["The free electrons' plasma energy is 4.47 eV (3.9 across c and 5.4 along c). The plasmon is given for light polarised along c, where the crystal conducts best. That polarisation's ε₁ first rises through zero at 1.18 eV, but with an ε₂ of 34 that is too damped to count as a plasmon. The lowest zero that is sharp, or has little loss, is the plasmon at 10.98 eV.", "Up to 8 eV, the mean ε₂ of the transitions between bands has a local peak of 6.1 at 7.2 eV. For light polarised along c, the ε₂ of the transitions between bands is already over 1 at 0.3 eV, the lowest energy that is looked at, so no onset is given. A clear window, in which it stays under 1 just above the plasmon, is looked for only where the plasmon lies under 5 eV.", "The absorption of a small sphere of it in water has no strong, clear peak between 0.5 and 5 eV, but rises to 85 μm² per μm³ by 5 eV. The sphere's plasmon needs ε₁ near −3.5 and a small ε₂.", "From 0.69 eV to 1.17 eV, ε₁ is negative for one polarisation and positive for another, and that is the widest of several such stretches. But to count as hyperbolic it has to be larger in size than ε₂ in both, and no such range is 0.05 eV wide. Within that stretch it comes nearest at 1.02 eV, where ε is 17 + 48i across c and −14 + 37i along c."]}, "run_times": {"this_property": ["r²SCAN single point with independent-particle optics (8 atoms, 1,200 k-points, 143 bands, k·p interpolation between the k-points, spin-polarised): 5.1 min on 4 vCPUs (AMD EPYC)."]}}